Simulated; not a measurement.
{"formula": "Ba2TbSbO6", "space_group": "Fm-3m", "property": "Mössbauer parameters", "of": {"nucleus": "121Sb"}, "method": {"name": "r²SCAN", "program": "our DFT code", "known_error": "In our tests its isomer shifts missed 16 measured ones by 0.5 mm/s on average, and its quadrupole couplings missed 83 measured ones of various elements, three of them Sb's, by 10% in the median."}, "notes": ["The parameters are for atoms at rest. Velocities are for the γ ray of 37.13 keV.", "The isomer shift is against InSb, from the density at the nucleus by a straight line that is fitted to the measured shifts of 16 sites. In our tests that line put InSb itself at +0.47 mm/s, and not at zero. How well it ranks similar crystals hasn't been tested. Any hyperfine field from the 4f moments of Tb is left out.", "The values leave out spin–orbit coupling.", "The remaining notes are on the crystal's structure and ground state.", "Tb is calculated as trivalent, with its 4f electrons held in the core, so their moment and levels are left out. Its PAW file is pslibrary's, regenerated with an added f projector that was set by agreement with VASP.", "The gap in r²SCAN is usually too narrow, but the 4f levels that are left out, above all Pr's and Tb's, can really lie inside a wide gap, and make the real one narrower still.", "The ground state's values with spin–orbit coupling are our DFT code's without it, plus the changes that VASP finds in r²SCAN, since our DFT code can't add it with our PAW files that hold 4f electrons in the core."], "values": {"sites": {"Sb": {"isomer_shift_mm_per_s": 8.39, "quadrupole_coupling_mm_per_s": 0}}}, "structure": {"cell": {"a": 8.458}, "sites": [["Ba", "8c", 0.25, 0.25, 0.25], ["Tb", "4a", 0, 0, 0], ["Sb", "4b", 0.5, 0.5, 0.5], ["O", "24e", 0.2646, 0, 0]], "relaxed_in": "r²SCAN", "starting_structure": "a measured one from the Crystallography Open Database"}, "ground_state": {"method": "r²SCAN", "program": "our DFT code", "energy_above_hull_meV_per_atom": 0, "magnetic_order_without_4f_moments": "none"}, "notes_on_the_results": {"notes": ["By Löwdin's projections, Sb's valence shell holds 0.95 s and 1.80 p electrons. These counts move charge from anions to cations, so they compare only between sites with like neighbours, and to about 0.03 electron. In a few test crystals an s electron was worth about −19 mm/s of shift, and a p electron +1."]}, "run_times": {"this_property": ["Our DFT code, r²SCAN single point with electric field gradients (10 atoms, 7×7×7 k-mesh): 5 s on 4 vCPUs (AMD EPYC).", "Our DFT code, r²SCAN single point (10 atoms, 7×7×7 k-mesh): 8 s on 4 vCPUs (AMD EPYC).", "Together these used 52 vCPU-seconds."]}}